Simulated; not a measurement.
{"formula": "U3Ni3Sn4", "space_group": "I-43d", "property": "vacancy", "of": {"defect": "Ni vacancy", "charge": 0}, "method": {"name": "r²SCAN supercell, relaxed in a fixed cell", "program": "dft", "known_error": "In 25 pure metals the vacancy's energy was 0.3 eV from the measured one on average and up to 1.1 eV off; no alloy or metallic compound was checked, and of magnetic compounds only two oxides, whose O vacancies were 0.3 and 0.9 eV too high."}, "notes": ["It is in an antiferromagnetic supercell of 60 atoms that repeats every 9.4 Å.", "In the compound the chemical potential of Ni is at most its element's, and wherever it is lower, the vacancy costs less by as much.", "The values leave out spin–orbit coupling.", "The remaining notes are on the crystal's structure and ground state.", "A partly filled 5f shell has several states in r²SCAN, and a calculation can end in one that is up to 0.1 eV per atom above the lowest, with another gap and another ranking of the magnetic orders. In our tests, r²SCAN's volumes for metals with moments on uranium ran from 4% too small to 7% too large.", "DFT can miss strong correlation in the 5f bands of uranium, so the real states at the Fermi level may be quite different.", "r²SCAN can give a metal moments that are too large, or that the real one lacks, and can choose the wrong order."], "caution": "Some of these results are doubtful; see the notes after them.", "structure": {"cell": {"a": 9.439}, "sites": [["U", "12a", 0.375, 0, 0.25], ["Ni", "12b", 0.875, 0, 0.25], ["Sn", "16c", 0.08, 0.08, 0.08]], "relaxed_in": "r²SCAN", "starting_structure": "a measured one from the Crystallography Open Database"}, "values": {"formation_energy_with_its_atom_put_in_its_element_eV": 1.02, "the_same_with_no_atom_moved_eV": 1.07, "element_as": "ferromagnetic fcc Ni (space group Fm-3m)", "change_of_net_moment_muB": 0.3}, "ground_state": {"method": "r²SCAN", "program": "dft", "energy_above_hull_meV_per_atom": 0, "magnetic_order": "antiferromagnetic"}, "notes_on_the_results": {"notes": ["A magnetic order or a slight distortion makes its Ni atoms unlike, and this is the cheapest that was calculated.", "Relaxing moves the nearest atoms: 4 Sn by 0.03 Å inwards on average; 4 U by 0.04 Å outwards on average.", "A learned potential (PET-OMat) gave DFT its first guesses, and found no other low minimum by pushing the atoms around this vacancy. Also relaxed: another Ni, 0.01 eV higher (its largest move is U's 0.06 Å).", "The supercell may have ended in another state of the 5f electrons than the perfect crystal, which would shift this energy.", "The remaining notes are on the crystal's structure and ground state.", "The ground state's moments on uranium are the spins alone, without the orbital moments that spin–orbit coupling brings. The real moments on uranium, and their order, may be quite different, and in many such metals they vanish.", "In its magnetic order, a distortion strains the crystal by up to 0.4% and shifts atoms by up to 0.01 Å, which is averaged out in the structure that is given."]}, "run_times": {"this_property": ["The learned potential PET-OMat, relaxations of a supercell with a vacancy (59 atoms, 2 defect positions): 38 s on 16 vCPUs (Intel Xeon).", "r²SCAN relaxation in a fixed cell, 3 runs (12 k-points, spin-polarised, 4 steps): from 3.8 min (60 atoms) to 5.1 min (59 atoms) on 16 vCPUs (AMD EPYC), summing to 13 min.", "r²SCAN single point, 4 runs (spin-polarised): from 48 s (20 atoms, 36 k-points) to 8.5 min (20 atoms, 441 k-points) on 16 vCPUs (AMD EPYC), summing to 19 min.", "r²SCAN single point, 2 runs (59 atoms, 147 k-points, spin-polarised): 13 to 26 min each on 32 vCPUs.", "Together these used 30 vCPU-hours.", "Its runs, timed or not, include those on the perfect crystal, but not any shared ones behind its element's energy."]}}